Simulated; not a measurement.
{"material": "A free film of polar orthorhombic (Pca2₁) Hf0.5Zr0.5O2 with (011) faces, 8 layers of cations thick, at its crystal's own lattice, with 1 × (H2O taken up) on each face of the cell, with 1 × (H⁺ taken off on the polarisation's positive face and H⁺ added on its negative one) in the cell", "series": ["A free film of polar orthorhombic (Pca2₁) Hf0.5Zr0.5O2 with (011) faces, 8 layers of cations thick, at its crystal's own lattice, with n × (H2O taken up) on each face of the cell, with 1 × (H⁺ taken off on the polarisation's positive face and H⁺ added on its negative one) in the cell. What changes is the number n.", "A free film of polar orthorhombic (Pca2₁) Hf0.5Zr0.5O2 with (011) faces, 8 layers of cations thick, at its crystal's own lattice, with 1 × (H2O taken up) on each face of the cell. What changes is what cancels the polarisation's bound charge.", "A free film of a compound in the phase polar orthorhombic (Pca2₁) with (011) faces, 8 layers of cations thick, at its crystal's own lattice, with 1 × (H2O taken up) on each face of the cell, with 1 × (H⁺ taken off on the polarisation's positive face and H⁺ added on its negative one) in the cell. What changes is the compound."], "method": "Plane-wave PAW DFT in VASP 6.6.1, with static nuclei and a 600 eV cutoff, on a neutral periodic film of Zr8Hf8O34H4 with 14 Å of vacuum and a dipole correction. It was cut from the crystal's r²SCAN+rVV10 structure (indexed on a cell of 5.248, 5.039 and 5.061 Å at 90.0°, 90.2° and 90.0°), with a face of 5.248 × 7.142 Å at 89.9°. Hf and Zr fill alternate planes, which cross the film. Energies are on a 2×1 k-mesh that is shifted off Γ. Levels are on a 2×2 one with Γ, which can miss a band's edge, and so are HSE06's energies, as differences from r²SCAN+rVV10's. One-shot HSE06 is HSE06's energy and levels on r²SCAN+rVV10's orbitals, without self-consistency. There is no vibrational energy, substrate or electrode. The learned potential PET-MAD, with an electrostatic term of ours, relaxed 1240 arrangements of a face on 2 cuts of the crystal, with the inside held, and then 62 whole films. With its steps, r²SCAN+rVV10 relaxed 4 structures, and this is the lowest that keeps the phase. The others ended +0.01, +0.06 and +0.13 eV from it. No larger cell was searched, and no other phase unless the film fell into it. Every atom was free, with no symmetry. The other functionals' values are single points on that structure and on its crystal's. By our own marks, a film keeps its phase if at most a twentieth of its middle layers' bonds break, as few are new, and as vectors they lie within 0.35 Å of the crystal's on average. A bond that moves by over 1.2 Å counts as broken.", "known_errors": ["We have no measured energy for this sort of ending.", "The crystals' ionisation energies in HSE06, one-shot or self-consistent, against 9 from photoemission on oxides and GaN: 7% off on average (our mark is 10%), and 3 are too large in size; the changes between them are 71% off (mark 50%), and 24 of 27 go the right way. This missed our marks.", "A search with twice the effort, from another seed, found a lower form, by over 0.02 J/m², in 3 of 34 films with an ending or moved ions that keep their phase. The largest gain was 0.09 J/m², or 8% of their mean surface energy.", "The records give the forms so found, but a film with no such start may have missed as much.", "With hydrogen on the faces, the levels depend on which of several nearly tied arrangements is lowest. In 33 of our first 94 watered films with several forms, those within 0.1 eV of each other differed by over 0.5 eV in the vacuum's step, and by up to 1.9 eV, or 30% of an ionisation energy.", "In PBEsol, Quantum ESPRESSO's energies for each area differ from VASP's by 1.1% on average, in 82 of our bare films.", "On average over the 306 of our bare Hf0.5Zr0.5O2 films that had both, one-shot HSE06 differs from self-consistent HSE06 by 0.2% in the energy for each area, +0.05 eV (+0.6%) in the ionisation energy and +0.13 eV (+2.4%) in the gap."], "doubts": ["Some of these results are doubtful; see the notes after them."], "thickness_at_the_crystal's_density_nm": 1.43, "r²SCAN+rVV10_phase": "Of the 81 bonds that its middle has as cut, it has broken 0, and it has made 1 new. As vectors they lie 0.10 Å from the crystal's. The coordination there is 6.7. So it keeps its phase.", "energies": {"about": "The film's energy over that of its crystal and the gases, for the area of its two faces, so it's their mean. The cell takes up 2 H2O, as free molecules at 0 K.", "surface_energy_J_per_m2": {"r²SCAN+rVV10": 1.025, "r²SCAN": 0.833, "PBEsol": 0.751, "LDA": 0.827, "one-shot HSE06": 0.769, "spread_as_percent_of_the_main_value": 27}, "the_compound's_usual_phase": "monoclinic (P2₁/c)", "the_film's_energy_over_that_phase's_crystal_and_the_gases_meV_per_cation": {"r²SCAN+rVV10": 338.5, "r²SCAN": 298.2, "PBEsol": 274.7, "LDA": 285.2, "one-shot HSE06": 291.1}, "its_own_crystal's_part_of_that_meV_per_cation": {"r²SCAN+rVV10": 38.7, "r²SCAN": 54.6, "PBEsol": 55.2, "LDA": 43.3, "one-shot HSE06": 66.1}, "coverage": "2.67 × (H2O taken up) per nm²", "energy_of_the_change_from_the_bare_film_eV": {"for": "the whole cell", "r²SCAN+rVV10": -4.723, "r²SCAN": -4.419, "PBEsol": -4.218, "LDA": -4.917, "one-shot HSE06": -4.053, "methods_agree_on_the_sign": "yes"}}, "r²SCAN+rVV10_stress": {"about": "The film's stress beyond its crystal's, as the mean of its two faces. It's positive where a face would shrink, and x is along the cell's first axis.", "surface_stress_N_per_m": {"xx": -0.39, "yy": 1.84, "xy": -0.26}}, "r²SCAN+rVV10_polarisation": {"the_crystal's_bound_charge_by_formal_charges": "0.91 e on each face of the cell (39 μC/cm²), positive on the bottom", "opposite_charge_of_the_moved_ions_e": 1, "cations'_mean_shift_against_the_anions_along_x_y_and_the_normal_A": {"in_the_crystal": [0.016, 0.204, -0.203], "in_the_film's_middle": [0.018, 0.216, -0.213]}, "about_that_shift": "The film's is the crystal's, plus the mean change in each middle cation's offset from the centre of the 8 anions that are its nearest in the unstrained crystal.", "that_shift_in_the_middle_along_the_crystal's_as_percent_of_it": 105}, "levels_eV": {"the_top's_vacuum_over_the_bottom's": {"r²SCAN+rVV10": -0.26, "r²SCAN": -0.26, "PBEsol": -0.18, "LDA": -0.15}, "about_the_edges": "Against the vacuum beside each face. The film's own edges are its last filled and first empty levels, wherever in the film they lie. The crystal's edges are those of the bulk, placed by the mean potential at the middle layers' cations, so they leave out surface states and confinement.", "the_film's_own_edges": {"r²SCAN+rVV10": {"top": {"ionisation_energy": 6.77, "electron_affinity": 2.56}, "bottom": {"ionisation_energy": 7.03, "electron_affinity": 2.82}, "gap": 4.21}, "one-shot HSE06": {"top": {"ionisation_energy": 7.52, "electron_affinity": 2.08}, "bottom": {"ionisation_energy": 7.78, "electron_affinity": 2.34}, "gap": 5.44}}, "the_crystal's_edges": {"r²SCAN+rVV10": {"top": {"ionisation_energy": 7.13, "electron_affinity": 2.56}, "bottom": {"ionisation_energy": 7.4, "electron_affinity": 2.82}, "gap": 4.58}, "one-shot HSE06": {"top": {"ionisation_energy": 7.89, "electron_affinity": 2.09}, "bottom": {"ionisation_energy": 8.15, "electron_affinity": 2.35}, "gap": 5.79}}, "change_in_the_crystal's_ionisation_energy_from_the_bare_film_as_the_faces'_mean": {"r²SCAN+rVV10": 1.01, "one-shot HSE06": 1.02, "methods_agree_on_the_sign": "yes"}}, "r²SCAN+rVV10_structure": {"about": "Coordinations are Hoppe's effective ones, with their weighted bond lengths. An anion's charge is Bader's, with its hydrogens'. A face's anions are those down to 1.2 Å under its outer layer of cations.", "space_group_within_0.05_A": "P1", "its_cut_leaves_two_like_faces": false, "the_crystal": {"coordination": 6.8, "bond_A": 2.139, "bader_charge_e": 2.67, "anions": ["4 O on 3 cations at 2.11 Å, -1.33 e", "4 O on 4 cations at 2.18 Å, -1.34 e"]}, "layers_of_cations_from_the_top": {"coordination": [5.8, 6.7, 6.7, 6.7, 6.7, 6.8, 6.5, 5.6], "bond_A": [2.092, 2.142, 2.137, 2.139, 2.14, 2.143, 2.134, 2.083], "bader_charge_e": [2.64, 2.68, 2.67, 2.67, 2.67, 2.66, 2.65, 2.62]}, "spacings_between_them_A": [1.645, 1.856, 1.743, 1.835, 1.723, 1.979, 1.386], "their_changes_from_the_crystal's_percent": [-7.4, 3.4, -1.9, 2.3, -3.0, 10.3, -22.0], "each_face's_anions_and_any_foreign_ones_inside": {"top": ["3 O on 3 cations at 2.10 Å, -1.31 e", "1 OH on 1 cation at 2.04 Å, -0.66 e", "2 OH on 2 cations at 2.22 Å, -0.70 e"], "bottom": ["1 O on 2 cations at 1.99 Å, -1.25 e", "3 O on 3 cations at 2.10 Å, -1.30 e", "1 OH on 1 cation at 1.93 Å, -0.63 e"]}, "cell_A": [[5.248, 0.0, 0.0], [0.018, 7.142, 0.0], [0.0, 0.0, 30.9]], "fractional_positions": {"H": "0.8053 0.2721 0.7730; 0.7953 0.9820 0.7409; 0.1628 0.9233 0.7358; 0.0516 0.8657 0.2270", "O": "0.6793 0.1783 0.7666; 0.3465 0.9455 0.7340; 0.8356 0.8836 0.7191; 0.2631 0.4953 0.7185; 0.7333 0.4654 0.7076; 0.1116 0.2083 0.6772; 0.2131 0.7491 0.6601; 0.6143 0.1407 0.6591; 0.7209 0.7162 0.6491; 0.3483 0.4625 0.6188; 0.8504 0.3923 0.6036; 0.2505 0.0051 0.6018; 0.7502 0.9676 0.5917; 0.1102 0.7179 0.5608; 0.2212 0.2548 0.5442; 0.6141 0.6437 0.5434; 0.7218 0.2171 0.5352; 0.3565 0.9617 0.5044; 0.2589 0.5101 0.4860; 0.8558 0.8961 0.4858; 0.7524 0.4700 0.4775; 0.1137 0.2185 0.4475; 0.6037 0.1332 0.4279; 0.2318 0.7614 0.4273; 0.7312 0.7171 0.4180; 0.8386 0.3770 0.3802; 0.3035 0.4696 0.3781; 0.2419 0.0211 0.3682; 0.7436 0.9724 0.3574; 0.6657 0.6172 0.3206; 0.1576 0.7385 0.3200; 0.2495 0.2544 0.3071; 0.7616 0.2425 0.3049; 0.9857 0.9533 0.2475", "Zr": "0.4623 0.2453 0.7140; 0.9522 0.9770 0.6512; 0.4502 0.7406 0.5973; 0.9551 0.4765 0.5387; 0.4590 0.2393 0.4827; 0.9530 0.9879 0.4193; 0.4609 0.7501 0.3637; 0.9960 0.4734 0.3234", "Hf": "0.5102 0.7073 0.7047; 0.0125 0.4850 0.6609; 0.5168 0.2278 0.5947; 0.0181 0.9963 0.5406; 0.5245 0.7323 0.4777; 0.0244 0.5050 0.4297; 0.5189 0.2320 0.3572; 0.0172 0.0225 0.3078"}}, "notes_on_the_results": {"doubts": ["The bare film that its change counts from is only metastable, 0.35 J/m² over one that has left the phase, in r²SCAN+rVV10."]}, "run_times": ["a crystal's r²SCAN+rVV10 relaxation in VASP, with steps from PET-MAD, 2 runs (12 atoms): 255 to 281 s each on 16 vCPUs (AMD EPYC, Intel Xeon).", "a search of the faces with the learned potential PET-MAD, 6 runs (48 to 54 atoms): 427 to 866 s each on 16 vCPUs (AMD EPYC, Intel Xeon).", "a film's r²SCAN+rVV10 relaxation in VASP, with steps from PET-MAD, 10 runs (48 to 54 atoms): 423 to 2,193 s each on 16 vCPUs (AMD EPYC, Intel Xeon).", "relaxations with the learned potential PET-MAD, 2 runs (48 to 54 atoms): 32 to 83 s each on 8 vCPUs (Intel Xeon).", "a film's single points in VASP, in r²SCAN+rVV10, r²SCAN, PBEsol and the LDA, with Bader's charges by critic2, 2 runs (48 to 54 atoms): 595 to 1,040 s each on 16 vCPUs (AMD EPYC, Intel Xeon).", "a film's one-shot HSE06 single point in VASP, after one in r²SCAN+rVV10, 2 runs (48 to 54 atoms): 780 to 1,304 s each on 16 vCPUs (AMD EPYC).", "a crystal's single points in VASP, in r²SCAN+rVV10, r²SCAN, PBEsol and the LDA, with Bader's charges by critic2 (12 atoms): 135 s on 8 vCPUs (AMD EPYC).", "a crystal's one-shot HSE06 single point in VASP, after one in r²SCAN+rVV10, 3 runs (12 atoms): 174 to 210 s each on 8 vCPUs (AMD EPYC).", "a crystal's single points in VASP, in r²SCAN+rVV10, r²SCAN, PBEsol and the LDA, with Bader's charges by critic2, 2 runs (12 atoms): 169 to 322 s each on 16 vCPUs (AMD EPYC).", "a film's HSE06 single point in VASP, after one in r²SCAN+rVV10 (48 atoms): 4,811 s on 32 vCPUs (AMD EPYC).", "a crystal's HSE06 single point in VASP, after one in r²SCAN+rVV10 (12 atoms): 1,441 s on 32 vCPUs (AMD EPYC).", "a molecule's r²SCAN+rVV10 relaxation in VASP, and its single points in the other functionals (3 atoms): 457 s on 16 vCPUs (AMD EPYC)."]}